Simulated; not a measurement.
{"formula": "YB6", "space_group": "Pm-3m", "property": "relaxed structure and ground state", "method": {"name": "r²SCAN", "program": "VASP 6.6.1", "in_general": "The crystal is relaxed with density functional theory in VASP, a plane-wave PAW code, using r²SCAN, a meta-GGA functional, with spin. DFT starts from a learned potential's guess (PET-MAD or PET-OMat) where that lies near the starting structure, and from the starting structure too where the guess goes far. A few collinear magnetic orders are tried wherever a moment survives, and the relaxation keeps the starting symmetry unless such an order lowers it. All this is at 0 K, for perfectly ordered crystals, without zero-point energy, spin–orbit coupling, a Hubbard U or long-range dispersion forces. VASP gives the energies, forces and stresses, and our own optimiser moves the atoms and the cell, with the stress corrected for the finite cutoff."}, "values": {"volume_Å3_per_atom": 9.77, "density_g_per_cm3": 3.73, "formation_energy_eV_per_atom": -0.463, "cohesive_energy_eV_per_atom": 6.34, "band_gap_eV": 0.0, "magnetic_order": "none"}, "structure": {"cell": {"a": 4.089}, "sites": [["Y", "1a", 0, 0, 0], ["B", "6f", 0.1988, 0.5, 0.5]], "relaxed_in": "r²SCAN", "starting_structure": "a calculated one from the Materials Project", "before_relaxation": {"space_group": "Pm-3m", "cell": {"a": 4.09}, "sites": [["Y", "1a", 0, 0, 0], ["B", "6f", 0.1989, 0.5, 0.5]]}}, "notes_on_the_results": {"notes": ["Relaxed YB₆: space group Pm-3m, 7 atoms in the primitive cell, 9.77 Å³ per atom, 3.73 g/cm³", "Neighbours: Y has 24 B at 3.00 Å. B has 5 B (1 at 1.63 and 4 at 1.74 Å) and 4 Y at 3.00 Å.", "Formation energy: −0.463 eV per atom, from hcp Y (space group P6_3/mmc, ferromagnetic in r²SCAN, unlike the real metal; the moments lower it by about 40 meV per atom) and α-rhombohedral B (space group R-3m).", "Magnetism: no moments survive from a start with parallel spins.", "Band gap (r²SCAN): none, so it is a metal. The density of states at the Fermi level, averaged over about 0.1 eV, is 0.11 per eV per atom."]}, "run_times": {"this_calculation": ["VASP, r²SCAN single point, 2 runs (7 atoms): 38 s (5×5×5 k-mesh, spin-polarised, light settings) and 47 s (686 k-points) on 4 vCPUs (AMD EPYC).", "The learned potential PET-OMat, finite-difference Hessian to precondition DFT's relaxation (7 atoms): 5 s on 4 vCPUs (AMD EPYC).", "VASP, r²SCAN relaxation (7 atoms, 500 k-points, 2 steps): 64 s on 4 vCPUs (AMD EPYC).", "VASP, r²SCAN single point with band energies (7 atoms, 686 k-points, bands at 78 k-points): 85 s on 4 vCPUs (AMD EPYC).", "Together these used 16 vCPU-minutes."]}}